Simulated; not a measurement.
{"formula": "Ti2Ta2Mo3", "space_group": "C2/m", "property": "relaxed structure and formation energy", "method": {"name": "r²SCAN", "program": "dft", "known_error": "On alloys and other crystals with few anions or none in our tests, it missed measured formation enthalpies by 0.05 eV per atom and volumes by 1.5% on average. Its competing phases and elements may have used any of our builds. Put on one zero, their energies agreed within 0.13 meV per atom in nine of ten, but about one magnetic run in fifty ended in another state."}, "notes": ["A learned potential took the relaxation's first steps, and DFT finished it. No distortion of lower symmetry was looked for, except any that an order of spins or orbitals brings, so the crystal may be unstable against one.", "The values with spin–orbit coupling rest on a further run, with no atom moved. All the others leave it out.", "The hull is built from a list of measured and predicted phases of these elements, in the same method. Most of those were relaxed by a learned potential and then loosely by DFT, which in a few left the potential's cell as it was.", "In our tests the cohesive energies of 22 transition metals missed by 0.4 eV per atom on average, and a compound carries its elements' errors in proportion.", "The states at the Fermi level are averaged over about 0.1 eV.", "A label such as Mo1 counts that element's sites, in the structure's order.", "The formation energy is relative to ω-Ti (lower in r²SCAN than its usual form), bcc Ta and bcc Mo.", "Our list of phases has no other structure of this formula, so none was compared."], "values": {"formation_energy_eV_per_atom": -0.126, "energy_above_hull_meV_per_atom": 28, "cohesive_energy_eV_per_atom": 6.15, "band_gap_eV": 0.0, "states_at_fermi_level_per_eV_per_atom": 1.05, "unenhanced_sommerfeld_coefficient_mJ_per_K2_per_mol_of_atoms": 2.48, "density_g_per_cm3": 10.74, "volume_Å3_per_atom": 16.47, "magnetic_order": "none", "formation_energy_with_spin_orbit_eV_per_atom": -0.129, "band_gap_with_spin_orbit_eV": 0.0, "states_at_fermi_level_with_spin_orbit_per_eV_per_atom": 1.05, "dimensions_of_bonding": 3, "is_polar": false, "nearest_neighbours_Å": {"Mo–Mo": 2.7, "Ti–Mo": 2.7, "Ta–Mo": 2.75}, "neighbours": {"Ti": "7 Mo (4 at 2.70 to 2.77 and 3 at 3.25 to 3.29 Å), 2 Ti at 2.84 Å and 5 Ta at 2.90 to 3.13 Å", "Ta": "7 Mo (5 at 2.75 to 2.77 and 2 at 3.21 Å), 5 Ti at 2.90 to 3.13 Å and 2 Ta at 2.96 and 3.21 Å", "Mo1": "6 Ti (2 at 2.74 and 4 at 3.29 Å), 4 Ta at 2.75 Å and 4 Mo (2 at 2.75 and 2 at 3.23 Å)", "Mo2": "5 Mo (2 at 2.70 to 2.75 and 3 at 3.23 to 3.32 Å), 4 Ti (2 at 2.70, 1 at 2.77 and 1 at 3.25 Å) and 5 Ta (2 at 2.76, 1 at 2.77 and 2 at 3.21 Å)"}, "lowest_mixture_of_other_formulas": [{"formula": "Ti2TaMo2", "space_group": "R-3m", "share_of_atoms": 0.714, "formation_energy_eV_per_atom": -0.137, "structure_is_from": "Alexandria"}, {"formula": "TaMo", "space_group": "Pm-3m", "share_of_atoms": 0.286, "formation_energy_eV_per_atom": -0.199, "structure_is_from": "OQMD"}], "energy_above_that_mixture_meV_per_atom": 28}, "structure": {"cell": {"a": 9.723, "b": 4.463, "c": 5.357, "beta": 97.17}, "sites": [["Ti", "4i", 0.2784, 0, 0.1622], ["Ta", "4i", 0.421, 0, 0.7187], ["Mo", "2a", 0, 0, 0], ["Mo", "4i", 0.137, 0, 0.5803]], "relaxed_in": "r²SCAN", "before_relaxation": {"source": "a calculated one from the Alexandria database", "space_group": "C2/m", "cell": {"a": 9.742, "b": 4.473, "c": 5.385, "beta": 97.22}, "sites": [["Ti", "4i", 0.279, 0, 0.1603], ["Ta", "4i", 0.4214, 0, 0.7183], ["Mo", "2a", 0, 0, 0], ["Mo", "4i", 0.1377, 0, 0.5797]]}}, "notes_on_the_results": {"notes": ["The relaxed crystal is itself among the listed phases, one from Alexandria.", "No lower state came from starting with parallel or opposed spins."]}, "run_times": {"relaxation_and_ground_state": ["The learned potential PET-MAD, first guess at the structure, which DFT may not use (7 atoms): 16 s on 4 vCPUs (AMD EPYC).", "r²SCAN single point, 15 runs (7 atoms): from 11 s (288 k-points, light settings) to 29 s (288 k-points, spin-polarised, light settings) on 4 vCPUs (AMD EPYC), summing to 5.0 min.", "r²SCAN single point, 6 runs: from 9 s (14 atoms, 144 k-points, spin-polarised, light settings) to 18 s (14 atoms, 160 k-points, spin-polarised, light settings) on 16 vCPUs (AMD EPYC), summing to 83 s.", "r²SCAN relaxation (7 atoms, 360 k-points, 7 steps): 10 s on 16 vCPUs (AMD EPYC).", "r²SCAN single point with band energies (7 atoms, 384 k-points, bands at 501 k-points): 12 s on 16 vCPUs (AMD EPYC).", "r²SCAN single point with density of states (7 atoms, 162 k-points, 1,296-point k-mesh for the density of states): 8 s on 16 vCPUs (AMD EPYC).", "r²SCAN+SOC single point with density of states (7 atoms, 162 k-points, 1,296-point k-mesh for the density of states): 24 s on 16 vCPUs (AMD EPYC).", "Together these used 58 vCPU-minutes."]}}